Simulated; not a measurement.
{"material": "monolayer GaS on Pd(100)", "family": "contacts to monolayer semiconductors", "design": {"channel": "GaS", "contact": "Pd", "face": "(100)"}, "system": "monolayer GaS on Pd(100)", "channel": "GaS", "contact": "Pd", "contact_structure": "fcc", "contact_face": "(100)", "method": "One unstrained sheet on a slab of the contact, relaxed in r²SCAN+rVV10 by our DFT code, with 0.1 eV of Gaussian smearing, from a structure that the learned potential PET-MAD had chosen and relaxed. The free sheet's HSE06 band edges, with spin–orbit shifts from r²SCAN in VASP, are placed by the electrostatic potential at the sheet's innermost atoms. The values are the cells' weighted mean.", "check_against_measurements": {"summary": "Against published spectra of 18 monolayers on clean conductors (such as those of Bruix et al.), hole barriers were 0.20 eV off (root mean square, and 0.64 at worst), and the change from one channel to another 0.13 eV off, while three monolayer transistors' electron barriers (Xing et al. and Liu et al.) were 0.16 to 0.63 eV under the calculated ones. The change from one contact to another is much less sure: in those spectra it was 0.23 eV off, no better than predicting no change (0.20), and in devices, mostly of thicker flakes that were calculated as one sheet, it was 0.34 eV off against 0.42, a gain that rests on one laboratory's series, with only 5 of 14 large calculated changes measured at half their size or more. One more measured contact gave no result, as its relaxation didn't settle. A later comparison, with one spectrum each of MoSSe, WSSe, PtTe₂, phosphorene, arsenene and PbI₂ (such as that of Sakano et al.), was worse: their hole barriers were 0.38 eV off (0.73 for phosphorene), and a change of channel 0.41 eV, against 0.73 for predicting none. Beyond those, only the dichalcogenides of Mo and W, PtSe₂, InSe and GaSe were compared. The other properties, the metallic compounds and most of the other contacts weren't.", "properties": {"electron barrier": {"bar": "missed, with an error of 0.23 eV in a change of contact in spectra, against 0.20 for predicting no change, though it met the bar in devices and, over all the spectra, for a change of channel", "least_change_taken_as_resolved": "0.45 eV"}, "hole barrier": {"bar": "missed, with an error of 0.23 eV in a change of contact in spectra, against 0.20 for predicting no change, though it met the bar in devices and, over all the spectra, for a change of channel", "least_change_taken_as_resolved": "0.45 eV"}}, "failed": {"a barrier's change between two contacts, against spectra": "an error in a change of 0.23 eV, against a bar of 0.40 and 0.20 for predicting no change, though it beat that against devices"}}, "limits": "This is an ideal, clean and static contact to an undoped sheet, unlike a metal that is evaporated straight onto one. The free sheet's edges are moved rigidly, which leaves out the contact's screening of the gap and the mixing of their states. Barriers read from transistors can be far lower. Only pure Fe, Co and Ni have spin, and no charge density wave is looked for, though a contact's free top layer can relax into one. The sheet can shift one thin slab's work function by up to about 0.3 eV.", "caution": "Some of these results are doubtful; see the notes after them.", "definitions": "The electron barrier is the sheet's conduction edge less the Fermi level, and the hole barrier the Fermi level less its valence edge. The spacing is between the two facing planes of atoms. The work of separation parts the two without letting either relax.", "free_sheet": {"structure": "GaSe type", "lattice_A": [3.576, 3.576], "ionisation_energy_eV": 6.808, "electron_affinity_eV": 3.534}, "values": {"electron_barrier_eV": 1.156, "hole_barrier_eV": 2.118, "work_function_of_slab_underside_eV": 5.162, "vacuum_level_change_on_adding_sheet_eV": -0.471, "rigid_work_of_separation_J_per_m2": 1.316, "spacing_between_outer_planes_A": 2.117}, "cells": [{"contact_thickness": "5 planes", "contact_strains": [0.0196, -0.0128], "area_A2": 121.81, "weight": 0.5, "values": {"electron_barrier_eV": 1.15, "hole_barrier_eV": 2.125, "work_function_of_slab_underside_eV": 5.154, "vacuum_level_change_on_adding_sheet_eV": -0.47, "rigid_work_of_separation_J_per_m2": 1.297, "spacing_between_outer_planes_A": 2.118}, "largest_force_eV_per_A": 0.011, "structure_from_learned_potential": {"cell_A": [[0.0, 6.194, 0.0], [-19.668, -3.097, 0.0], [0.0, 0.0, 28.765]], "symbols": ["Ga", "Ga", "S", "S", "Ga", "Ga", "S", "S", "Ga", "Ga", "S", "S", "Ga", "Ga", "S", "S", "Ga", "Ga", "S", "S", "Ga", "Ga", "S", "S", "Ga", "Ga", "S", "S", "Ga", "Ga", "S", "S", "Ga", "Ga", "S", "S", "Ga", "Ga", "S", "S", "Ga", "Ga", "S", "S", "Pd", "Pd", "Pd", "Pd", "Pd", "Pd", "Pd", "Pd", "Pd", "Pd", "Pd", "Pd", "Pd", "Pd", "Pd", "Pd", "Pd", "Pd", "Pd", "Pd", "Pd", "Pd", "Pd", "Pd", "Pd", "Pd", "Pd", "Pd", "Pd", "Pd", "Pd", "Pd", "Pd", "Pd", "Pd", "Pd", "Pd", "Pd", "Pd", "Pd", "Pd", "Pd", "Pd", "Pd", "Pd", "Pd", "Pd", "Pd", "Pd", "Pd", "Pd", "Pd", "Pd", "Pd", "Pd", "Pd", "Pd", "Pd", "Pd", "Pd", "Pd", "Pd", "Pd", "Pd", "Pd", "Pd", "Pd", "Pd", "Pd", "Pd", "Pd", "Pd", "Pd", "Pd", "Pd", "Pd", "Pd", "Pd", "Pd", "Pd"], "positions_A": [[-36.454, 0.418, 20.435], [-36.482, 0.401, 17.974], [-36.42, 2.484, 21.527], [-36.517, 2.462, 16.866], [-32.853, 0.443, 20.376], [-32.818, 0.451, 17.894], [-32.865, 2.507, 21.465], [-32.859, 2.565, 16.82], [-34.664, 3.525, 20.404], [-34.683, 3.518, 17.951], [-34.636, 5.597, 21.471], [-34.676, 5.574, 16.83], [-29.277, 0.476, 20.567], [-29.248, 0.508, 18.124], [-29.324, 2.547, 21.635], [-29.164, 2.546, 16.973], [-31.056, 3.568, 20.436], [-31.037, 3.601, 17.954], [-31.107, 5.62, 21.546], [-30.928, 5.702, 16.832], [-25.686, 0.469, 20.632], [-25.653, 0.47, 18.16], [-25.714, 2.532, 21.724], [-25.684, 2.557, 17.065], [-27.491, 3.57, 20.628], [-27.457, 3.575, 18.188], [-27.508, 5.646, 21.69], [-27.444, 5.638, 17.089], [-22.156, 0.437, 20.653], [-22.2, 0.418, 18.205], [-22.131, 2.518, 21.711], [-22.181, 2.472, 17.103], [-23.924, 3.574, 20.647], [-23.93, 3.592, 18.18], [-23.931, 5.62, 21.765], [-23.915, 5.616, 16.966], [-18.568, 0.432, 20.511], [-18.597, 0.414, 18.048], [-18.525, 2.49, 21.609], [-18.667, 2.478, 16.923], [-20.348, 3.527, 20.6], [-20.373, 3.5, 18.151], [-20.324, 5.602, 21.666], [-20.443, 5.571, 17.076], [-2.465, 5.049, 14.821], [-1.239, 2.512, 14.806], [0.008, -0.0, 14.813], [-4.907, 3.868, 14.807], [-3.693, 1.36, 14.819], [-7.362, 2.717, 14.808], [-6.143, 0.183, 14.82], [-11.067, 4.04, 14.799], [-9.818, 1.547, 14.786], [-8.608, -0.966, 14.809], [-13.528, 2.899, 14.814], [-12.264, 0.386, 14.797], [-16.007, 1.738, 14.778], [-14.737, -0.779, 14.794], [-18.449, 0.585, 14.784], [-17.207, -1.91, 14.806], [-1.844, 0.677, 12.83], [-0.615, 4.355, 12.83], [-19.053, -1.258, 12.83], [-4.302, -0.484, 12.83], [-3.073, 3.194, 12.83], [-6.761, 4.548, 12.83], [-5.532, 2.032, 12.83], [-10.448, -0.29, 12.83], [-9.219, 3.387, 12.83], [-7.99, 0.871, 12.83], [-12.907, -1.452, 12.83], [-11.678, 2.226, 12.83], [-15.365, 3.581, 12.83], [-14.136, 1.064, 12.83], [-17.824, 2.419, 12.83], [-16.594, -0.097, 12.83], [-1.229, 2.516, 10.878], [0.0, 0.0, 10.878], [-18.438, 0.581, 10.878], [-3.688, 1.355, 10.878], [-2.458, 5.032, 10.878], [-6.146, 0.194, 10.878], [-4.917, 3.871, 10.878], [-9.834, 1.548, 10.878], [-8.605, -0.968, 10.878], [-7.375, 2.71, 10.878], [-12.292, 0.387, 10.878], [-11.063, 4.065, 10.878], [-14.751, -0.774, 10.878], [-13.522, 2.903, 10.878], [-17.209, -1.936, 10.878], [-15.98, 1.742, 10.878], [-0.615, 4.355, 8.927], [-19.053, -1.258, 8.927], [-17.824, 2.419, 8.927], [-3.073, 3.194, 8.927], [-1.844, 0.677, 8.927], [-5.532, 2.032, 8.927], [-4.302, -0.484, 8.927], [-9.219, 3.387, 8.927], [-7.99, 0.871, 8.927], [-6.761, 4.548, 8.927], [-11.678, 2.226, 8.927], [-10.448, -0.29, 8.927], [-14.136, 1.064, 8.927], [-12.907, -1.452, 8.927], [-16.594, -0.097, 8.927], [-15.365, 3.581, 8.927], [0.0, 0.0, 7.0], [-18.438, 0.581, 7.0], [-17.209, -1.936, 7.0], [-2.458, 5.032, 7.0], [-1.229, 2.516, 7.0], [-4.917, 3.871, 7.0], [-3.688, 1.355, 7.0], [-8.605, -0.968, 7.0], [-7.375, 2.71, 7.0], [-6.146, 0.194, 7.0], [-11.063, 4.065, 7.0], [-9.834, 1.548, 7.0], [-13.522, 2.903, 7.0], [-12.292, 0.387, 7.0], [-15.98, 1.742, 7.0], [-14.751, -0.774, 7.0]]}, "structure_after_dft": {"cell_A": [[0.0, 6.194, 0.0], [-19.668, -3.097, 0.0], [0.0, 0.0, 28.765]], "symbols": ["Ga", "Ga", "S", "S", "Ga", "Ga", "S", "S", "Ga", "Ga", "S", "S", "Ga", "Ga", "S", "S", "Ga", "Ga", "S", "S", "Ga", "Ga", "S", "S", "Ga", "Ga", "S", "S", "Ga", "Ga", "S", "S", "Ga", "Ga", "S", "S", "Ga", "Ga", "S", "S", "Ga", "Ga", "S", "S", "Pd", "Pd", "Pd", "Pd", "Pd", "Pd", "Pd", "Pd", "Pd", "Pd", "Pd", "Pd", "Pd", "Pd", "Pd", "Pd", "Pd", "Pd", "Pd", "Pd", "Pd", "Pd", "Pd", "Pd", "Pd", "Pd", "Pd", "Pd", "Pd", "Pd", "Pd", "Pd", "Pd", "Pd", "Pd", "Pd", "Pd", "Pd", "Pd", "Pd", "Pd", "Pd", "Pd", "Pd", "Pd", "Pd", "Pd", "Pd", "Pd", "Pd", "Pd", "Pd", "Pd", "Pd", "Pd", "Pd", "Pd", "Pd", "Pd", "Pd", "Pd", "Pd", "Pd", "Pd", "Pd", "Pd", "Pd", "Pd", "Pd", "Pd", "Pd", "Pd", "Pd", "Pd", "Pd", "Pd", "Pd", "Pd", "Pd", "Pd"], "positions_A": [[-36.444, 0.434, 20.415], [-36.454, 0.402, 17.961], [-36.419, 2.498, 21.498], [-36.496, 2.461, 16.834], [-32.851, 0.458, 20.366], [-32.81, 0.454, 17.896], [-32.867, 2.514, 21.46], [-32.874, 2.559, 16.794], [-34.654, 3.544, 20.398], [-34.675, 3.529, 17.954], [-34.634, 5.612, 21.457], [-34.653, 5.572, 16.798], [-29.288, 0.476, 20.521], [-29.261, 0.507, 18.087], [-29.324, 2.543, 21.585], [-29.194, 2.553, 16.931], [-31.07, 3.572, 20.42], [-31.062, 3.6, 17.952], [-31.104, 5.625, 21.518], [-30.938, 5.69, 16.79], [-25.701, 0.459, 20.579], [-25.657, 0.468, 18.126], [-25.72, 2.526, 21.653], [-25.69, 2.558, 17.02], [-27.502, 3.565, 20.573], [-27.475, 3.576, 18.142], [-27.518, 5.637, 21.629], [-27.447, 5.646, 17.036], [-22.164, 0.435, 20.581], [-22.2, 0.421, 18.145], [-22.136, 2.512, 21.632], [-22.172, 2.48, 17.045], [-23.934, 3.569, 20.581], [-23.928, 3.606, 18.13], [-23.933, 5.615, 21.691], [-23.919, 5.631, 16.89], [-18.564, 0.437, 20.479], [-18.58, 0.405, 18.032], [-18.526, 2.498, 21.561], [-18.63, 2.46, 16.881], [-20.346, 3.524, 20.542], [-20.35, 3.488, 18.107], [-20.335, 5.601, 21.595], [-20.428, 5.568, 17.033], [-2.451, 5.046, 14.796], [-1.226, 2.515, 14.784], [0.022, 0.002, 14.814], [-4.905, 3.867, 14.81], [-3.69, 1.36, 14.814], [-7.369, 2.712, 14.78], [-6.148, 0.18, 14.804], [-11.082, 4.038, 14.801], [-9.845, 1.553, 14.793], [-8.625, -0.961, 14.801], [-13.536, 2.892, 14.803], [-12.276, 0.367, 14.796], [-16.006, 1.746, 14.766], [-14.741, -0.781, 14.787], [-18.433, 0.591, 14.774], [-17.199, -1.903, 14.803], [-1.844, 0.677, 12.819], [-0.615, 4.355, 12.819], [-19.053, -1.258, 12.819], [-4.302, -0.484, 12.819], [-3.073, 3.194, 12.819], [-6.761, 4.548, 12.819], [-5.532, 2.032, 12.819], [-10.448, -0.29, 12.819], [-9.219, 3.387, 12.819], [-7.99, 0.871, 12.819], [-12.907, -1.452, 12.819], [-11.678, 2.226, 12.819], [-15.365, 3.581, 12.819], [-14.136, 1.064, 12.819], [-17.824, 2.419, 12.819], [-16.594, -0.097, 12.819], [-1.229, 2.516, 10.887], [0.0, 0.0, 10.887], [-18.438, 0.581, 10.887], [-3.688, 1.355, 10.887], [-2.458, 5.032, 10.887], [-6.146, 0.194, 10.887], [-4.917, 3.871, 10.887], [-9.834, 1.548, 10.887], [-8.605, -0.968, 10.887], [-7.375, 2.71, 10.887], [-12.292, 0.387, 10.887], [-11.063, 4.065, 10.887], [-14.751, -0.774, 10.887], [-13.522, 2.903, 10.887], [-17.209, -1.936, 10.887], [-15.98, 1.742, 10.887], [-0.615, 4.355, 8.965], [-19.053, -1.258, 8.965], [-17.824, 2.419, 8.965], [-3.073, 3.194, 8.965], [-1.844, 0.677, 8.965], [-5.532, 2.032, 8.965], [-4.302, -0.484, 8.965], [-9.219, 3.387, 8.965], [-7.99, 0.871, 8.965], [-6.761, 4.548, 8.965], [-11.678, 2.226, 8.965], [-10.448, -0.29, 8.965], [-14.136, 1.064, 8.965], [-12.907, -1.452, 8.965], [-16.594, -0.097, 8.965], [-15.365, 3.581, 8.965], [0.0, 0.0, 7.053], [-18.438, 0.581, 7.053], [-17.209, -1.936, 7.053], [-2.458, 5.032, 7.053], [-1.229, 2.516, 7.053], [-4.917, 3.871, 7.053], [-3.688, 1.355, 7.053], [-8.605, -0.968, 7.053], [-7.375, 2.71, 7.053], [-6.146, 0.194, 7.053], [-11.063, 4.065, 7.053], [-9.834, 1.548, 7.053], [-13.522, 2.903, 7.053], [-12.292, 0.387, 7.053], [-15.98, 1.742, 7.053], [-14.751, -0.774, 7.053]]}}, {"contact_thickness": "6 planes", "contact_strains": [0.0196, -0.0128], "area_A2": 121.81, "weight": 0.5, "values": {"electron_barrier_eV": 1.163, "hole_barrier_eV": 2.112, "work_function_of_slab_underside_eV": 5.169, "vacuum_level_change_on_adding_sheet_eV": -0.472, "rigid_work_of_separation_J_per_m2": 1.334, "spacing_between_outer_planes_A": 2.115}, "largest_force_eV_per_A": 0.016, "structure_from_learned_potential": {"cell_A": [[0.0, 6.194, 0.0], [-19.668, -3.097, 0.0], [0.0, 0.0, 30.718]], "symbols": ["Ga", "Ga", "S", "S", "Ga", "Ga", "S", "S", "Ga", "Ga", "S", "S", "Ga", "Ga", "S", "S", "Ga", "Ga", "S", "S", "Ga", "Ga", "S", "S", "Ga", "Ga", "S", "S", "Ga", "Ga", "S", "S", "Ga", "Ga", "S", "S", "Ga", "Ga", "S", "S", "Ga", "Ga", "S", "S", "Pd", "Pd", "Pd", "Pd", "Pd", "Pd", "Pd", "Pd", "Pd", "Pd", "Pd", "Pd", "Pd", "Pd", "Pd", "Pd", "Pd", "Pd", "Pd", "Pd", "Pd", "Pd", "Pd", "Pd", "Pd", "Pd", "Pd", "Pd", "Pd", "Pd", "Pd", "Pd", "Pd", "Pd", "Pd", "Pd", "Pd", "Pd", "Pd", "Pd", "Pd", "Pd", "Pd", "Pd", "Pd", "Pd", "Pd", "Pd", "Pd", "Pd", "Pd", "Pd", "Pd", "Pd", "Pd", "Pd", "Pd", "Pd", "Pd", "Pd", "Pd", "Pd", "Pd", "Pd", "Pd", "Pd", "Pd", "Pd", "Pd", "Pd", "Pd", "Pd", "Pd", "Pd", "Pd", "Pd", "Pd", "Pd", "Pd", "Pd", "Pd", "Pd", "Pd", "Pd", "Pd", "Pd", "Pd", "Pd", "Pd", "Pd", "Pd", "Pd", "Pd", "Pd", "Pd", "Pd"], "positions_A": [[-36.455, 0.416, 22.39], [-36.484, 0.399, 19.928], [-36.422, 2.482, 23.481], [-36.519, 2.459, 18.82], [-32.855, 0.441, 22.329], [-32.819, 0.449, 19.847], [-32.866, 2.505, 23.419], [-32.86, 2.563, 18.772], [-34.666, 3.523, 22.357], [-34.684, 3.515, 19.904], [-34.637, 5.594, 23.426], [-34.679, 5.572, 18.783], [-29.278, 0.474, 22.52], [-29.25, 0.506, 20.078], [-29.325, 2.544, 23.588], [-29.165, 2.544, 18.927], [-31.057, 3.565, 22.388], [-31.038, 3.599, 19.906], [-31.108, 5.617, 23.499], [-30.929, 5.7, 18.784], [-25.688, 0.466, 22.586], [-25.654, 0.469, 20.114], [-25.715, 2.53, 23.677], [-25.686, 2.556, 19.019], [-27.492, 3.567, 22.582], [-27.459, 3.573, 20.141], [-27.509, 5.643, 23.644], [-27.445, 5.636, 19.042], [-22.157, 0.435, 22.607], [-22.202, 0.416, 20.159], [-22.132, 2.516, 23.666], [-22.182, 2.469, 19.057], [-23.925, 3.571, 22.6], [-23.931, 3.59, 20.135], [-23.932, 5.618, 23.718], [-23.916, 5.614, 18.921], [-18.57, 0.43, 22.465], [-18.599, 0.411, 20.002], [-18.527, 2.488, 23.563], [-18.668, 2.475, 18.877], [-20.349, 3.525, 22.553], [-20.375, 3.498, 20.105], [-20.325, 5.601, 23.62], [-20.445, 5.568, 19.03], [-2.466, 5.05, 16.774], [-1.24, 2.512, 16.758], [0.008, -0.001, 16.765], [-4.907, 3.868, 16.76], [-3.694, 1.36, 16.77], [-7.362, 2.716, 16.762], [-6.143, 0.182, 16.773], [-11.068, 4.04, 16.751], [-9.819, 1.547, 16.738], [-8.609, -0.966, 16.762], [-13.529, 2.898, 16.765], [-12.264, 0.386, 16.749], [-16.008, 1.738, 16.729], [-14.737, -0.78, 16.746], [-18.449, 0.584, 16.737], [-17.207, -1.91, 16.758], [-1.844, 0.677, 14.784], [-0.615, 4.355, 14.784], [-19.053, -1.258, 14.784], [-4.302, -0.484, 14.784], [-3.073, 3.194, 14.784], [-6.761, 4.548, 14.784], [-5.532, 2.032, 14.784], [-10.448, -0.29, 14.784], [-9.219, 3.387, 14.784], [-7.99, 0.871, 14.784], [-12.907, -1.452, 14.784], [-11.678, 2.226, 14.784], [-15.365, 3.581, 14.784], [-14.136, 1.064, 14.784], [-17.824, 2.419, 14.784], [-16.594, -0.097, 14.784], [-1.229, 2.516, 12.831], [0.0, 0.0, 12.831], [-18.438, 0.581, 12.831], [-3.688, 1.355, 12.831], [-2.458, 5.032, 12.831], [-6.146, 0.194, 12.831], [-4.917, 3.871, 12.831], [-9.834, 1.548, 12.831], [-8.605, -0.968, 12.831], [-7.375, 2.71, 12.831], [-12.292, 0.387, 12.831], [-11.063, 4.065, 12.831], [-14.751, -0.774, 12.831], [-13.522, 2.903, 12.831], [-17.209, -1.936, 12.831], [-15.98, 1.742, 12.831], [-0.615, 4.355, 10.877], [-19.053, -1.258, 10.877], [-17.824, 2.419, 10.877], [-3.073, 3.194, 10.877], [-1.844, 0.677, 10.877], [-5.532, 2.032, 10.877], [-4.302, -0.484, 10.877], [-9.219, 3.387, 10.877], [-7.99, 0.871, 10.877], [-6.761, 4.548, 10.877], [-11.678, 2.226, 10.877], [-10.448, -0.29, 10.877], [-14.136, 1.064, 10.877], [-12.907, -1.452, 10.877], [-16.594, -0.097, 10.877], [-15.365, 3.581, 10.877], [0.0, 0.0, 8.928], [-18.438, 0.581, 8.928], [-17.209, -1.936, 8.928], [-2.458, 5.032, 8.928], [-1.229, 2.516, 8.928], [-4.917, 3.871, 8.928], [-3.688, 1.355, 8.928], [-8.605, -0.968, 8.928], [-7.375, 2.71, 8.928], [-6.146, 0.194, 8.928], [-11.063, 4.065, 8.928], [-9.834, 1.548, 8.928], [-13.522, 2.903, 8.928], [-12.292, 0.387, 8.928], [-15.98, 1.742, 8.928], [-14.751, -0.774, 8.928], [-19.053, -1.258, 7.0], [-17.824, 2.419, 7.0], [-16.594, -0.097, 7.0], [-1.844, 0.677, 7.0], [-0.615, 4.355, 7.0], [-4.302, -0.484, 7.0], [-3.073, 3.194, 7.0], [-7.99, 0.871, 7.0], [-6.761, 4.548, 7.0], [-5.532, 2.032, 7.0], [-10.448, -0.29, 7.0], [-9.219, 3.387, 7.0], [-12.907, -1.452, 7.0], [-11.678, 2.226, 7.0], [-15.365, 3.581, 7.0], [-14.136, 1.064, 7.0]]}, "structure_after_dft": {"cell_A": [[0.0, 6.194, 0.0], [-19.668, -3.097, 0.0], [0.0, 0.0, 30.718]], "symbols": ["Ga", "Ga", "S", "S", "Ga", "Ga", "S", "S", "Ga", "Ga", "S", "S", "Ga", "Ga", "S", "S", "Ga", "Ga", "S", "S", "Ga", "Ga", "S", "S", "Ga", "Ga", "S", "S", "Ga", "Ga", "S", "S", "Ga", "Ga", "S", "S", "Ga", "Ga", "S", "S", "Ga", "Ga", "S", "S", "Pd", "Pd", "Pd", "Pd", "Pd", "Pd", "Pd", "Pd", "Pd", "Pd", "Pd", "Pd", "Pd", "Pd", "Pd", "Pd", "Pd", "Pd", "Pd", "Pd", "Pd", "Pd", "Pd", "Pd", "Pd", "Pd", "Pd", "Pd", "Pd", "Pd", "Pd", "Pd", "Pd", "Pd", "Pd", "Pd", "Pd", "Pd", "Pd", "Pd", "Pd", "Pd", "Pd", "Pd", "Pd", "Pd", "Pd", "Pd", "Pd", "Pd", "Pd", "Pd", "Pd", "Pd", "Pd", "Pd", "Pd", "Pd", "Pd", "Pd", "Pd", "Pd", "Pd", "Pd", "Pd", "Pd", "Pd", "Pd", "Pd", "Pd", "Pd", "Pd", "Pd", "Pd", "Pd", "Pd", "Pd", "Pd", "Pd", "Pd", "Pd", "Pd", "Pd", "Pd", "Pd", "Pd", "Pd", "Pd", "Pd", "Pd", "Pd", "Pd", "Pd", "Pd", "Pd", "Pd"], "positions_A": [[-36.447, 0.43, 22.358], [-36.456, 0.397, 19.904], [-36.421, 2.494, 23.442], [-36.498, 2.457, 18.781], [-32.854, 0.456, 22.308], [-32.81, 0.453, 19.838], [-32.869, 2.512, 23.403], [-32.873, 2.559, 18.736], [-34.656, 3.542, 22.341], [-34.676, 3.526, 19.898], [-34.635, 5.61, 23.399], [-34.654, 5.569, 18.741], [-29.289, 0.476, 22.466], [-29.259, 0.508, 20.032], [-29.327, 2.543, 23.53], [-29.193, 2.555, 18.877], [-31.072, 3.57, 22.363], [-31.063, 3.6, 19.896], [-31.106, 5.624, 23.461], [-30.934, 5.691, 18.735], [-25.703, 0.457, 22.526], [-25.655, 0.468, 20.073], [-25.722, 2.525, 23.599], [-25.689, 2.557, 18.967], [-27.504, 3.564, 22.519], [-27.474, 3.577, 20.088], [-27.52, 5.636, 23.575], [-27.445, 5.647, 18.983], [-22.166, 0.432, 22.527], [-22.201, 0.418, 20.091], [-22.138, 2.509, 23.577], [-22.173, 2.478, 18.991], [-23.936, 3.567, 22.527], [-23.928, 3.605, 20.075], [-23.935, 5.613, 23.638], [-23.919, 5.63, 18.835], [-18.566, 0.434, 22.426], [-18.581, 0.4, 19.979], [-18.528, 2.494, 23.507], [-18.632, 2.453, 18.824], [-20.347, 3.52, 22.488], [-20.348, 3.483, 20.053], [-20.338, 5.597, 23.541], [-20.428, 5.563, 18.98], [-2.45, 5.045, 16.743], [-1.226, 2.517, 16.732], [0.021, 0.006, 16.762], [-4.905, 3.868, 16.761], [-3.69, 1.359, 16.764], [-7.369, 2.712, 16.727], [-6.148, 0.181, 16.752], [-11.082, 4.036, 16.748], [-9.845, 1.55, 16.744], [-8.625, -0.964, 16.75], [-13.536, 2.893, 16.754], [-12.276, 0.367, 16.743], [-16.006, 1.744, 16.712], [-14.741, -0.782, 16.737], [-18.434, 0.593, 16.725], [-17.199, -1.901, 16.75], [-1.844, 0.677, 14.765], [-0.615, 4.355, 14.765], [-19.053, -1.258, 14.765], [-4.302, -0.484, 14.765], [-3.073, 3.194, 14.765], [-6.761, 4.548, 14.765], [-5.532, 2.032, 14.765], [-10.448, -0.29, 14.765], [-9.219, 3.387, 14.765], [-7.99, 0.871, 14.765], [-12.907, -1.452, 14.765], [-11.678, 2.226, 14.765], [-15.365, 3.581, 14.765], [-14.136, 1.064, 14.765], [-17.824, 2.419, 14.765], [-16.594, -0.097, 14.765], [-1.229, 2.516, 12.829], [0.0, 0.0, 12.829], [-18.438, 0.581, 12.829], [-3.688, 1.355, 12.829], [-2.458, 5.032, 12.829], [-6.146, 0.194, 12.829], [-4.917, 3.871, 12.829], [-9.834, 1.548, 12.829], [-8.605, -0.968, 12.829], [-7.375, 2.71, 12.829], [-12.292, 0.387, 12.829], [-11.063, 4.065, 12.829], [-14.751, -0.774, 12.829], [-13.522, 2.903, 12.829], [-17.209, -1.936, 12.829], [-15.98, 1.742, 12.829], [-0.615, 4.355, 10.902], [-19.053, -1.258, 10.902], [-17.824, 2.419, 10.902], [-3.073, 3.194, 10.902], [-1.844, 0.677, 10.902], [-5.532, 2.032, 10.902], [-4.302, -0.484, 10.902], [-9.219, 3.387, 10.902], [-7.99, 0.871, 10.902], [-6.761, 4.548, 10.902], [-11.678, 2.226, 10.902], [-10.448, -0.29, 10.902], [-14.136, 1.064, 10.902], [-12.907, -1.452, 10.902], [-16.594, -0.097, 10.902], [-15.365, 3.581, 10.902], [0.0, 0.0, 8.98], [-18.438, 0.581, 8.98], [-17.209, -1.936, 8.98], [-2.458, 5.032, 8.98], [-1.229, 2.516, 8.98], [-4.917, 3.871, 8.98], [-3.688, 1.355, 8.98], [-8.605, -0.968, 8.98], [-7.375, 2.71, 8.98], [-6.146, 0.194, 8.98], [-11.063, 4.065, 8.98], [-9.834, 1.548, 8.98], [-13.522, 2.903, 8.98], [-12.292, 0.387, 8.98], [-15.98, 1.742, 8.98], [-14.751, -0.774, 8.98], [-19.053, -1.258, 7.063], [-17.824, 2.419, 7.063], [-16.594, -0.097, 7.063], [-1.844, 0.677, 7.063], [-0.615, 4.355, 7.063], [-4.302, -0.484, 7.063], [-3.073, 3.194, 7.063], [-7.99, 0.871, 7.063], [-6.761, 4.548, 7.063], [-5.532, 2.032, 7.063], [-10.448, -0.29, 7.063], [-9.219, 3.387, 7.063], [-12.907, -1.452, 7.063], [-11.678, 2.226, 7.063], [-15.365, 3.581, 7.063], [-14.136, 1.064, 7.063]]}}], "notes_on_the_results": {"notes": ["the sheet is chemically bound, by over 1 J/m², so mixed states may lie in its gap, and the barriers only say where the free sheet's edges would lie"]}, "run_times": ["starting structure from the learned potential PET-MAD, 2 runs (124 to 140 atoms): 110 to 120 s each on 16 vCPUs (AMD EPYC).", "r²SCAN+rVV10 relaxation in our DFT code, 2 runs (124 to 140 atoms): 972 to 973 s each on 60 vCPUs (AMD EPYC, Intel Xeon).", "r²SCAN+rVV10 single point in our DFT code, 2 runs (124 to 140 atoms): 418 to 670 s each on 60 vCPUs (AMD EPYC, Intel Xeon).", "r²SCAN+rVV10 single points on the whole and its two parts in our DFT code, 2 runs (124 to 140 atoms): 345 to 454 s each on 60 vCPUs (AMD EPYC, Intel Xeon)."]}